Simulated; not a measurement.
{"formula": "La8Ir3", "space_group": "R-3", "property": "relaxed structure and formation energy", "method": {"name": "r²SCAN", "program": "our DFT code", "known_error": "On alloys and other crystals with few anions or none in our tests, it missed measured formation enthalpies by 0.05 eV per atom and volumes by 1.5% on average. Its competing phases and elements may have used any of our builds. Put on one zero, their energies agreed within 0.13 meV per atom in nine of ten, but about one magnetic run in fifty ended in another state."}, "notes": ["A learned potential took the relaxation's first steps, and DFT finished it. No distortion of lower symmetry was looked for, except any that an order of spins or orbitals brings, so the crystal may be unstable against one.", "The values with spin–orbit coupling rest on a further run, with no atom moved. All the others leave it out. In our tests on six compounds, our DFT code and VASP differed by 0.01 eV per atom on average in the coupling's effect on the formation energy.", "The hull is built from a list of measured and predicted phases of these elements, in the same method. Most of those were relaxed by a learned potential and then loosely by DFT, which in a few left the potential's cell as it was.", "In our tests the cohesive energies of 22 transition metals missed by 0.4 eV per atom on average, and a compound carries its elements' errors in proportion.", "The states at the Fermi level are averaged over about 0.1 eV.", "A label such as La1 counts that element's sites, in the structure's order.", "The formation energy is relative to double hcp La and fcc Ir.", "Our list of phases has no other structure of this formula, so none was compared."], "structure": {"cell": {"a": 10.136, "c": 12.306}, "sites": [["La", "6c", 0, 0, 0.1633], ["La", "18f", 0.0587, 0.2829, 0.612], ["Ir", "9d", 0.5, 0, 0.5]], "relaxed_in": "r²SCAN", "before_relaxation": {"source": "a calculated one from the Alexandria database", "space_group": "R-3", "cell": {"a": 10.06, "c": 12.374}, "sites": [["La", "6c", 0, 0, 0.1565], ["La", "18f", 0.0545, 0.2762, 0.6136], ["Ir", "9d", 0.5, 0, 0.5]]}}, "values": {"formation_energy_eV_per_atom": -0.516, "energy_above_hull_meV_per_atom": 65, "cohesive_energy_eV_per_atom": 5.32, "band_gap_eV": 0.0, "states_at_fermi_level_per_eV_per_atom": 1.06, "unenhanced_sommerfeld_coefficient_mJ_per_K2_per_mol_of_atoms": 2.49, "density_g_per_cm3": 7.68, "volume_Å3_per_atom": 33.18, "magnetic_order": "none", "formation_energy_with_spin_orbit_eV_per_atom": -0.5, "band_gap_with_spin_orbit_eV": 0.0, "states_at_fermi_level_with_spin_orbit_per_eV_per_atom": 1.02, "dimensions_of_bonding": 3, "is_polar": false, "nearest_neighbours_Å": {"La–Ir": 2.88}, "neighbours": {"La1": "3 Ir at 2.93 Å and 7 La (3 at 3.72, 3 at 3.81 and 1 at 4.02 Å)", "La2": "2 Ir at 2.88 and 2.90 Å (121° apart) and 6 La (3 at 3.72, 2 at 3.80 and 1 at 3.81 Å)", "Ir": "6 La (2 at 2.88, 2 at 2.90 and 2 at 2.93 Å) [octahedron, angles 79 to 101°]"}, "lowest_mixture_of_other_formulas": [{"formula": "La5Ir2", "space_group": "C2/c", "share_of_atoms": 0.636, "formation_energy_eV_per_atom": -0.608, "structure_is_from": "the Materials Project"}, {"formula": "La3Ir", "space_group": "Pnma", "share_of_atoms": 0.364, "formation_energy_eV_per_atom": -0.535, "structure_is_from": "the Materials Project"}], "energy_above_that_mixture_meV_per_atom": 65}, "notes_on_the_results": {"notes": ["No lower state came from starting with parallel or opposed spins."]}, "run_times": {"relaxation_and_ground_state": ["The learned potential PET-MAD, first guess at the structure, which DFT may not use (11 atoms): 11 s on 4 vCPUs (Intel Xeon).", "Our DFT code, r²SCAN single point, 3 runs (11 atoms): from 16 s (108 k-points, light settings) to 45 s (32 k-points, spin-polarised) on 4 vCPUs (AMD EPYC), summing to 80 s.", "Our DFT code, r²SCAN single point, 15 runs: from 11 s to 79 s (both of those: 11 atoms, 108 k-points, spin-polarised, light settings) on 16 vCPUs, summing to 7.3 min.", "Our DFT code, r²SCAN relaxation (11 atoms, 108 k-points, 6 steps): 16 s on 16 vCPUs (AMD EPYC).", "Our DFT code, r²SCAN single point with band energies (11 atoms, 128 k-points, bands at 112 k-points): 22 s on 16 vCPUs (AMD EPYC).", "Our DFT code, r²SCAN single point with density of states (11 atoms, 54 k-points, 432-point k-mesh for the density of states): 11 s on 16 vCPUs (AMD EPYC).", "Our DFT code, r²SCAN+SOC single point with density of states (11 atoms, 54 k-points, 432-point k-mesh for the density of states): 52 s on 16 vCPUs (AMD EPYC).", "Together these used 2.5 vCPU-hours."]}}